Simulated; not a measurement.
{"step": "cyclo[CH2CHCHCH2CHCHCHCH]* → cyclo[CH2CHCHCHCHCHCHCH]* + H*", "face": "Cu(111)", "about": "Part of a network of reactions for the thermal atomic layer deposition of Cu on itself. The slab was cut from the crystal at rev-vdW-DF2's lattice (a = 3.608 Å), and is 6.2 Å thick, with its lowest 50% of atoms held. In rev-vdW-DF2's tests of this slab with Cl, CO and an adatom, a finer k-mesh than the energies' moved an energy of adsorption by up to 0.02 eV (1.4%), a wider cell (where the site was the same) by 0.03 eV (2.2%), and more held layers by 0.04 eV (3.0%), where the percentages are of those energies' mean size.", "method": "Plane-wave PAW DFT in our DFT code. rev-vdW-DF2 made the structures and vibrations, from starts that learned potentials proposed, and r²SCAN+rVV10, optB88-vdW and RPBE are single points on those structures. optB88-vdW is close kin to rev-vdW-DF2, so their agreement shows little, and RPBE has no dispersion, so it binds large fragments too weakly. A star marks what is adsorbed. Each fragment is alone in its cell on a clean face, where a film that grows is crowded and rough. Energies are electronic, with no zero-point energy unless they say so. The slab is Cu64, with its lowest 32 atoms held, in a cell of 0.90 nm² by 25 Å, with a dipole correction. Its k-mesh is 2×2 shifted for structures and 4×4 shifted for energies, which are extrapolated from a Gaussian smearing of 0.2 eV. Each energy had a search for lower electronic states. rev-vdW-DF2's also tested for a magnet, and the other methods have spin only where it found one. Wavenumbers are with the slab held still, so by the reduced mass the stretch of a bond to one of its atoms is too low, by up to about half where that atom is much the lighter. Reactants and products are each at their lowest found, and apart, from runs that aren't among those timed here. Free molecules and solids were relaxed in rev-vdW-DF2 too, in cells and meshes of their own, and each method has one cutoff for them and the slab. Atoms count as bonded within 1.22 times the sum of their covalent radii plus 0.1 Å, and hollows of different stacking aren't told apart.", "search": "The learned potential PET-MAD began 18 scans and 40 guesses with the bonds half made, and refined the lowest, which it also tried at 24 other places. Another learned potential climbed from 32 copies of the lowest tops. DFT tried 3 of the lowest paths, and a lower one may exist. Moves between sites and conformers are taken to be faster than the step. One calculator jumped between all these structures, which is the likely cause of any warning on its trajectory's energy.", "known_errors": ["Against 15 barriers of small molecules on Ru, Rh, Ir and NiAl, derived from measurements (three are those of functionals that match molecular beams, one of them RPBE), the mean absolute error was 0.41 eV (46% of the mean size) in rev-vdW-DF2, 0.50 (55%) in r²SCAN+rVV10, 0.35 (39%) in optB88-vdW and 0.16 (18%) in RPBE. On average rev-vdW-DF2 put the 7 from the gas 0.56 eV (77%) too low, the 5 splittings on the surface 0.29 eV (31%) too low and the 3 recombinations 0.28 eV (22%) too high. In rev-vdW-DF2, 29 differences between them of over 0.2 eV (0.87 on average) were 58% off, and 86% had the right sign. So rev-vdW-DF2 missed our pass mark (0.2 eV and 25%, with differences under 50% off and 85% right in sign). RPBE met it. Trends between faces are barely tested. No measured case had a halogen, a precursor or a large ligand, or was on Mo or a silicide.", "A random 162 steps were searched again on PET-MAD alone, about three times as hard and from another seed. In rev-vdW-DF2 its top was over 0.1 eV lower (about 14% of a typical barrier) in 24, and that much higher in 11. Only 10 of the lower ones were converged saddles that lead to the products, and those were at most 0.5 eV lower.", "As a test of the program alone, VASP made r²SCAN+rVV10 single points on the same structures for 1099 steps of smaller fragments without spin. Its barriers differed from our DFT code's by a mean 0.004 eV (0.6% of their mean size), and by at most 0.03."], "outcome": "The top is a saddle that was converged on DFT's forces, with a negative curvature along its mode. DFT relaxations from its two sides gave the structures before and after it. Those could stop at 0.05 eV/Å, so either may be a shelf and no true minimum.", "top_above_the_reactants_eV": {"rev-vdW-DF2": 0.74, "r²SCAN+rVV10": 0.85, "optB88-vdW": 0.71, "RPBE": 0.65, "range": "0.20 eV, 27% of their mean size (0.14 eV without RPBE)"}, "top_above_the_free_molecule_eV": {"rev-vdW-DF2": -0.07, "r²SCAN+rVV10": -0.51, "optB88-vdW": -0.06, "RPBE": 1.68, "range": "2.19 eV, 378% of their mean size (0.45 eV without RPBE)", "signs": "differ, but only by RPBE's"}, "reaction_energy_eV": {"rev-vdW-DF2": -0.16, "r²SCAN+rVV10": -0.34, "optB88-vdW": -0.12, "RPBE": -0.02, "range": "0.32 eV, 200% of their mean size (0.22 eV without RPBE)", "signs": "too near zero to tell"}, "rates": {"about": "By transition-state theory, at kT/h over the highest in free energy of the top and the two sides, with no tunnelling, diffusion or count of equivalent paths. Where two fragments meet, a constant is per site, and is to be multiplied by both coverages. The adsorbate's atoms vibrate harmonically on a rigid slab, with imaginary modes and those under 50 cm⁻¹ raised to that, which understates the entropy of what is loosely bound.", "°C": [200, 300, 400], "forward": {"rev-vdW-DF2_zero_point_change_to_the_top_eV": -0.19, "rev-vdW-DF2_prefactor_over_the_top_at_300_°C_per_s": "2.5e+13", "log10_rate_constant_per_s": {"rev-vdW-DF2": [7.4, 8.6, 9.4], "r²SCAN+rVV10": [6.3, 7.6, 8.6], "optB88-vdW": [7.8, 8.9, 9.6], "RPBE": [8.5, 9.4, 10.1], "range": [2.2, 1.8, 1.5], "range_without_RPBE": [1.5, 1.3, 1.0]}}, "backward": {"rev-vdW-DF2_zero_point_change_to_the_top_eV": -0.06, "rev-vdW-DF2_prefactor_over_the_top_at_300_°C_per_s": "4.3e+13", "log10_rate_constant_per_s": {"rev-vdW-DF2": [4.5, 6.2, 7.4], "r²SCAN+rVV10": [1.6, 3.7, 5.3], "optB88-vdW": [5.4, 6.9, 8.0], "RPBE": [7.1, 8.3, 9.2], "range": [5.5, 4.6, 3.9], "range_without_RPBE": [3.8, 3.2, 2.7]}}, "from_the_gas": {"about": "Of an ideal gas that is trapped at every collision, and then either leaves or takes this step, on 15 sites a nm².", "collisions_per_site_and_s_at_10_Pa": [7800.0, 7100.0, 6600.0], "log10_chance_per_collision": {"rev-vdW-DF2": [-1.9, -2.1, -2.3], "r²SCAN+rVV10": [0.0, 0.0, 0.0], "optB88-vdW": [-1.9, -2.2, -2.3], "RPBE": [-20.5, -17.5, -15.4], "range": [20.5, 17.5, 15.4], "range_without_RPBE": [1.9, 2.2, 2.3]}}}, "in_rev-vdW-DF2": {"apart": {"cyclo[CH2CHCHCH2CHCHCHCH]*": "C to 1 Cu (×6)", "cyclo[CH2CHCHCHCHCHCHCH]*": "C to 1 Cu (×5)", "H*": "H to 3 Cu"}, "along_the_path": {"before": {"eV_against_the_top_on_the_structures_mesh": -0.76, "parting_C7–H8_Å": 1.1, "bonded": "C to 1 Cu (×6)"}, "top": {"eV_against_the_top_on_the_structures_mesh": 0.0, "parting_C7–H8_Å": 1.61, "bonded": "H to 1 Cu; C to 1 Cu"}, "after": {"eV_against_the_top_on_the_structures_mesh": -0.59, "parting_C7–H8_Å": 2.85, "bonded": "C to 1 Cu (×4); H to 3 Cu"}}, "at_the_top": {"bonds_to_the_slab_Å": {"H8–Cu(s)": [1.74], "C17–Cu(s)": [2.19]}, "own_bonds_Å": {"C1–C3": 1.43, "C3–C5": 1.39, "C5–C7": 1.43, "C7–C10": 1.46, "C10–C12": 1.37, "C12–C14": 1.5, "C1–C17": 1.4, "C14–C17": 1.51}, "bader_charge_e": -0.29, "bader_charges_e": {"C1": -0.09, "C3": -0.06, "C5": -0.02, "C7": -0.06, "C10": -0.05, "C12": -0.08, "C14": 0.05, "C17": -0.11}, "work_function_eV": {"clean": 5.02, "with_it": 4.02}, "d_band_centre_of_the_bonded_atoms_when_clean_eV": -2.44, "largest_move_of_a_slab_atom_Å": 0.17, "wavenumbers_cm-1": "959i 44 59 67 101 118 142 182 246 273 302 386 441 533 613 628 680 709 725 741 786 813 835 859 880 906 928 934 987 1073 1129 1135 1176 1244 1262 1289 1328 1354 1384 1396 1397 1437 1474 1510 1559 2852 2936 2953 2969 2989 3010 3028 3028 3047", "structure_Å": "C1 0.00 0.00 2.31; H2 1.05 -0.31 2.17; C3 -0.12 1.36 2.74; H4 0.85 1.82 2.94; C5 -1.20 2.18 3.03; H6 -0.90 3.15 3.43; C7 -2.59 2.15 2.71; H8 -2.61 2.85 1.26; H9 -3.12 3.04 3.09; C10 -3.53 1.06 2.49; H11 -4.55 1.43 2.32; C12 -3.42 -0.30 2.53; H13 -4.37 -0.85 2.48; C14 -2.25 -1.12 2.99; H15 -2.57 -2.17 3.00; H16 -2.05 -0.84 4.05; C17 -0.91 -1.07 2.29; H18 -0.42 -2.05 2.26; Cu(s) -2.25 1.77 -0.05; Cu(s) -0.94 -0.51 0.17"}}, "notes": ["In RPBE the reactant lies above the free molecule at this structure, so that method's rates here mean little.", "No barrier was sought between the gas and its adsorbed state."], "run_times": ["a search for a fragment's poses with the learned potential PET-MAD (82 atoms): 587 s on 16 vCPUs (Intel Xeon).", "a search for a step's saddles with the learned potential PET-MAD (82 atoms): 788 s on 16 vCPUs (Intel Xeon).", "rev-vdW-DF2 search for a saddle and its ends in our DFT code, with the learned potential PET-MAD choosing the steps, 2 runs (82 atoms): 710 to 1,462 s each on 16 vCPUs (AMD EPYC, Intel Xeon).", "rev-vdW-DF2 relaxation of a slab in our DFT code (64 atoms): 33 s on 16 vCPUs (AMD EPYC).", "rev-vdW-DF2 single point on a slab in our DFT code, with a search for lower electronic states, 3 runs (64 to 82 atoms): 22 to 597 s each on 16 vCPUs (AMD EPYC, Intel Xeon).", "r²SCAN+rVV10 single point on a slab in our DFT code, with a search for lower electronic states, 2 runs (64 to 82 atoms): 210 to 219 s each on 16 vCPUs (AMD EPYC).", "optB88-vdW single point on a slab in our DFT code, with a search for lower electronic states, 2 runs (64 to 82 atoms): 73 to 96 s each on 16 vCPUs (AMD EPYC, Intel Xeon).", "RPBE single point on a slab in our DFT code, with a search for lower electronic states, 2 runs (64 to 82 atoms): 50 to 64 s each on 16 vCPUs (AMD EPYC).", "searches for saddles and their ends with a learned potential, and not DFT (82 atoms): 20 s on one shared H100.", "rev-vdW-DF2 force constants of an adsorbate by finite differences in our DFT code, 3 runs (82 atoms): 657 to 2,037 s each on 16 vCPUs (Intel Xeon)."]}